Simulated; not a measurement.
{"formula": "Ac3Al4Si6", "space_group": "P-3m1", "property": "electric field gradients and quadrupole couplings", "method": {"name": "r²SCAN", "program": "dft", "known_error": "In our tests on 74 crystals, 83 quadrupole couplings of various elements lay typically 10% from the measured ones, and within 25% four times in five, though small ones can be far off."}, "notes": ["The gradients are for atoms at rest. Vzz is the tensor's principal value of largest size. A coupling is the size of eQVzz/h, for the isotope's tabulated quadrupole moment Q (Stone, IAEA, INDC(NDS)-0833, 2021). A site's number counts its element's sites in the structure's order.", "We haven't compared a gradient at Ac1 and Ac2 with measurement, so the known error doesn't cover it.", "The values leave out spin–orbit coupling."], "caution": "Some of these results are doubtful; see the notes after them.", "structure": {"cell": {"a": 4.252, "c": 19.237}, "sites": [["Ac", "1a", 0, 0, 0], ["Ac", "2c", 0, 0, 0.3846], ["Al", "2d", "1/3", "2/3", 0.1407], ["Al", "2d", "1/3", "2/3", 0.7611], ["Si", "2d", "1/3", "2/3", 0.2729], ["Si", "2d", "1/3", "2/3", 0.5026], ["Si", "2d", "1/3", "2/3", 0.8927]], "relaxed_in": "r²SCAN", "starting_structure": "a guess, made by putting other elements into another crystal's structure, and relaxing or resizing it with learned potentials"}, "values": {"sites": {"Ac1": {"Vzz_1e21_V_per_m2": -5.87, "asymmetry": 0.0}, "Ac2": {"Vzz_1e21_V_per_m2": -4.26, "asymmetry": 0.0}, "Al1": {"Vzz_1e21_V_per_m2": -0.31, "asymmetry": 0.0, "Vzz_axis": "along c (towards a neighbouring Si)", "isotope": "27Al", "quadrupole_coupling_size_MHz": 1.1, "highest_NQR_line_MHz": 0.331}, "Al2": {"Vzz_1e21_V_per_m2": -0.3, "asymmetry": 0.0, "Vzz_axis": "along c (towards a neighbouring Si)", "isotope": "27Al", "quadrupole_coupling_size_MHz": 1.08, "highest_NQR_line_MHz": 0.323}, "Si1": {"Vzz_1e21_V_per_m2": -0.71, "asymmetry": 0.0}, "Si2": {"Vzz_1e21_V_per_m2": -3.79, "asymmetry": 0.0}, "Si3": {"Vzz_1e21_V_per_m2": -1.02, "asymmetry": 0.0}}}, "ground_state": {"method": "r²SCAN", "program": "dft", "energy_above_hull_meV_per_atom": 1, "magnetic_order": "none"}, "notes_on_the_results": {"notes": ["At Al2, a coarser mesh of k-points changes the gradient by 7%.", "By Löwdin's projections, Al1's p orbital along the axis of Vzz holds 0.65 electrons, and the two across it 0.62 each on average; Al2's p orbital along the axis of Vzz holds 0.64 electrons, and the two across it 0.61 each on average. These counts move charge from anions to cations, so they compare only between sites with like neighbours, and to about 0.03 electron. In our tests an imbalance of under 0.2 electron followed the gradient poorly.", "At Ac1, Ac2, Si1, Si2 and Si3, a coarser mesh of k-points may change the gradient by up to a quarter, or by 0.04 × 10²¹ V/m² where it is small."]}, "run_times": {"this_property": ["r²SCAN single point with electric field gradients (13 atoms, 900 k-points): 16 s on 16 vCPUs (Intel Xeon).", "r²SCAN single point with electric field gradients (13 atoms, 288 k-points): 32 s on 4 vCPUs (Intel Xeon).", "r²SCAN single point (13 atoms, 288 k-points): 44 s on 4 vCPUs (Intel Xeon).", "Together these used 9.3 vCPU-minutes."]}}